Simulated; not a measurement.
{"formula": "Ta4NbCr", "space_group": "P4/mmm", "property": "Bader charges", "method": {"name": "r²SCAN, with Bader's analysis of the density", "program": "our DFT code", "known_error": "In our tests on over 100 crystals, our DFT code's and VASP's mean charges of an element differed by 0.01 e in the median, and by about 0.3 e at most, in perchlorates, where our DFT code's match a calculation with all the electrons."}, "notes": ["Sites are numbered by element in the order of the structure's list, and are given only where an element's atoms differ by 0.05 e or more.", "A Bader charge is not an oxidation state: in a salt it's usually smaller, and in an alloy it also counts how the atoms share the space.", "Our own script averages the atoms' charges, and gives any maximum of the density on a bond between two like atoms of a non-metal or metalloid to those atoms.", "Electrons between the atoms, as in an electride, count as an atom's unless the density has a maximum there.", "The values leave out spin–orbit coupling.", "The remaining notes are on the crystal's structure and ground state.", "r²SCAN puts the magnetic metals Cr, Fe and Co too low in energy beside many of their compounds, so one that has been made can seem unstable, most of all where that element is among its competing phases.", "r²SCAN can give a metal moments that are too large, or that the real one lacks, and can choose the wrong order."], "caution": "The crystal's structure or ground state is in some doubt; see the notes after the results.", "values": {"mean_charges_e": {"Ta": 0.05, "Nb": 0.06, "Cr": -0.26}, "charges_of_unlike_sites_e": {"Ta1": 0.15, "Ta2": -0.05}, "mean_basin_volumes_Å3": {"Ta": 17.8, "Nb": 16.7, "Cr": 13.9}}, "structure": {"cell": {"a": 3.214, "c": 9.865}, "sites": [["Ta", "2g", 0, 0, 0.3488], ["Ta", "2h", 0.5, 0.5, 0.1705], ["Nb", "1a", 0, 0, 0], ["Cr", "1d", 0.5, 0.5, 0.5]], "relaxed_in": "r²SCAN", "starting_structure": "a calculated one from the Alexandria database"}, "ground_state": {"method": "r²SCAN", "program": "our DFT code", "energy_above_hull_meV_per_atom": 61, "magnetic_order": "ferromagnetic", "kind_of_order_is_decided_in_this_method": false}, "notes_on_the_results": {"notes": ["The remaining notes are on the crystal's structure and ground state.", "The magnetic order is undecided, since the lowest states are too close to rank with confidence."]}, "run_times": {"this_property": ["Our DFT code, r²SCAN single point with Bader charges (6 atoms, 864 k-points, spin-polarised): 62 s on 4 vCPUs (AMD EPYC)."]}}